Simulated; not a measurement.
{"formula": "Sr2Mg", "space_group": "P4/mmm", "property": "relaxed structure and formation energy", "method": {"name": "r²SCAN", "program": "dft", "known_error": "On alloys and other crystals with few anions or none in our tests, it missed measured formation enthalpies by 0.05 eV per atom and volumes by 1.5% on average. Its competing phases and elements may have used any of our builds. Put on one zero, their energies agreed within 0.13 meV per atom in nine of ten, but about one magnetic run in fifty ended in another state."}, "notes": ["A learned potential took the relaxation's first steps, and DFT finished it. No distortion of lower symmetry was looked for, except any that an order of spins or orbitals brings, so the crystal may be unstable against one.", "The hull is built from a list of measured and predicted phases of these elements, in the same method. Most of those were relaxed by a learned potential and then loosely by DFT, which in a few left the potential's cell as it was.", "The states at the Fermi level are averaged over about 0.1 eV.", "A label such as Sr1 counts that element's sites, in the structure's order.", "The formation energy is relative to fcc Sr (ferromagnetic in r²SCAN, unlike the real metal; the moments lower that metal by about 8 meV per Sr atom) and hcp Mg."], "caution": "Some of these results are doubtful; see the notes after them.", "structure": {"cell": {"a": 4.231, "c": 14.587}, "sites": [["Sr", "1a", 0, 0, 0], ["Sr", "1d", 0.5, 0.5, 0.5], ["Sr", "2g", 0, 0, 0.2839], ["Mg", "2h", 0.5, 0.5, 0.1426]], "relaxed_in": "r²SCAN", "before_relaxation": {"source": "a calculated one from the Alexandria database", "space_group": "P4/mmm", "cell": {"a": 4.209, "c": 14.467}, "sites": [["Sr", "1a", 0, 0, 0], ["Sr", "1d", 0.5, 0.5, 0.5], ["Sr", "2g", 0, 0, 0.2861], ["Mg", "2h", 0.5, 0.5, 0.1434]]}}, "values": {"formation_energy_eV_per_atom": -0.027, "energy_above_hull_meV_per_atom": 28, "cohesive_energy_eV_per_atom": 1.79, "band_gap_eV": 0.0, "states_at_fermi_level_per_eV_per_atom": 1.0, "unenhanced_sommerfeld_coefficient_mJ_per_K2_per_mol_of_atoms": 2.36, "density_g_per_cm3": 2.54, "volume_Å3_per_atom": 43.51, "magnetic_order": "none", "dimensions_of_bonding": 3, "is_polar": false, "nearest_neighbours_Å": {"Sr–Mg": 3.63, "Sr–Sr": 4.14}, "neighbours": {"Sr1": "8 Mg at 3.64 Å and 6 Sr (2 at 4.14 and 4 at 4.23 Å)", "Sr2": "12 Sr (4 at 4.23 and 8 at 4.35 Å) [cuboctahedron]", "Sr3": "4 Mg at 3.63 Å and 9 Sr (1 at 4.14, 4 at 4.23 and 4 at 4.35 Å)", "Mg": "8 Sr (4 at 3.63 and 4 at 3.64 Å)"}, "lowest_mixture_of_other_formulas": [{"formula": "SrMg2", "space_group": "P6_3/mmc", "share_of_atoms": 0.5, "formation_energy_eV_per_atom": -0.111, "structure_is_from": "the Materials Project"}, {"formula": "Sr", "share_of_atoms": 0.5}], "energy_above_that_mixture_meV_per_atom": 28}, "notes_on_the_results": {"notes": ["Another structure of this formula, one from the Materials Project in space group I4/mmm, lies 1 meV per atom above the crystal, which counts as a tie, and has nearly the same volume.", "No moments survive from a start with parallel spins."]}, "run_times": {"relaxation_and_ground_state": ["The learned potential PET-MAD, first guess at the structure, which DFT may not use (6 atoms): 12 s on 4 vCPUs (AMD EPYC).", "r²SCAN single point, 3 runs (6 atoms): from 6 s (144 k-points, light settings) to 17 s (144 k-points, spin-polarised, light settings) on 4 vCPUs (AMD EPYC), summing to 30 s.", "r²SCAN relaxation (6 atoms, 144 k-points, 4 steps): 10 s on 4 vCPUs (AMD EPYC).", "r²SCAN relaxation (6 atoms, 392 k-points, 4 steps): 7 s on 16 vCPUs (AMD EPYC).", "r²SCAN single point with band energies (6 atoms, 243 k-points, bands at 103 k-points): 11 s on 4 vCPUs (AMD EPYC).", "Together these used 6.1 vCPU-minutes."]}}